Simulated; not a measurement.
{"series": "the reactions of one N vacancy (at N161, a vacancy of N) in a stack of Al₀.₂₅Ga₀.₇₅N on GaN(0001), by the reagent", "what_changes": "the reagent", "about": "These values are gathered from the members' own records, and the series may have further members that aren't given here. A pair of members is compared in the methods that have both. The methods disagree on it if two put it in opposite orders, each by more than any stated margin, and it's otherwise too close to tell if one is within that margin. Signs are counted likewise. A percentage is null where the mean size is within the margin. Agreement between methods doesn't show that they're right.", "quantities": [{"quantity": "the barrier from the start, in eV", "methods_and_checks": ["Plane-wave PAW DFT, with waves that fade out about a cutoff of 510 eV and end at 561, the one k-point (¼, ¼, ¼) and 0.01 eV of Gaussian smearing. A learned potential proposed each route, and r²SCAN and HSE06 each relaxed its ends and its elastic band, unless a member's note says otherwise. The other hybrids are single points on HSE06's path, and the other functionals on r²SCAN's. Each member has its own lowest route, so the partner atoms can differ, as well as what the series changes. A route has a start and an end. Each is this route's own local minimum, with the reactants or the products side by side, and their lowest form can lie well under it. Against 10 measured activation energies of H₂'s reaction with dangling bonds and of the H's loss, with zero-point terms, HSE06 was 0.35 eV off on average (16% of their size). That missed our marks, but beat predicting no change between like cases. The others' mean misses were: HISS 0.36 eV (17%), r²SCAN 0.39 eV (18%). At the Si and Ge of a channel, its barriers counted from H₂ in the gas were on average 0.33 eV too low (21%), and its energies to free an H atom 0.48 eV too high (18%). Some of the measured barriers count from H₂ dissolved in the oxide, which could move that first error by 0.1 eV (6%) either way. Those are all in Si, SiGe, SiC or SiO₂, and no other material's, passivant's or step's energy was checked."], "members": [{"member": "H that leaves", "note": "The step is H in the N vacancy → the vacancy + H on a nearby anion, in a cell of charge +2. In r²SCAN another route's end, with the products placed otherwise, lies 0.55 eV under this one's, so the barrier from there is that much higher.", "HSE06": 2.38, "HISS": 2.64, "r²SCAN": 2.29}, {"member": "H₂", "note": "The step is the N vacancy + H₂ → 2 H on its cations, in a cell of charge +1.", "HSE06": 0.18, "HISS": 0.18, "r²SCAN": 0.12}], "agreement": {"margin": 0.05, "all methods": {"on_each_member's_sign": {"agree": 2, "disagree": 0}, "on_each_pair's_order": {"agree": 1, "disagree": 0}}, "HISS against HSE06": {"on_each_member's_sign": {"agree": 2, "disagree": 0}, "on_each_pair's_order": {"agree": 1, "disagree": 0}, "mean_difference": 0.13, "mean_absolute_difference_as_percent_of_the_mean_size": 10.2, "mean_absolute_difference_in_changes_between_members_as_percent_of_their_mean_size": 11.8}, "r²SCAN against HSE06": {"on_each_member's_sign": {"agree": 2, "disagree": 0}, "on_each_pair's_order": {"agree": 1, "disagree": 0}, "mean_difference": -0.075, "mean_absolute_difference_as_percent_of_the_mean_size": 5.9, "mean_absolute_difference_in_changes_between_members_as_percent_of_their_mean_size": 1.4}}}, {"quantity": "the reverse barrier, in eV", "methods_and_checks": ["Plane-wave PAW DFT, with waves that fade out about a cutoff of 510 eV and end at 561, the one k-point (¼, ¼, ¼) and 0.01 eV of Gaussian smearing. A learned potential proposed each route, and r²SCAN and HSE06 each relaxed its ends and its elastic band, unless a member's note says otherwise. The other hybrids are single points on HSE06's path, and the other functionals on r²SCAN's. Each member has its own lowest route, so the partner atoms can differ, as well as what the series changes. A route has a start and an end. Each is this route's own local minimum, with the reactants or the products side by side, and their lowest form can lie well under it. Against 10 measured activation energies of H₂'s reaction with dangling bonds and of the H's loss, with zero-point terms, HSE06 was 0.35 eV off on average (16% of their size). That missed our marks, but beat predicting no change between like cases. The others' mean misses were: HISS 0.36 eV (17%), r²SCAN 0.39 eV (18%). At the Si and Ge of a channel, its barriers counted from H₂ in the gas were on average 0.33 eV too low (21%), and its energies to free an H atom 0.48 eV too high (18%). Some of the measured barriers count from H₂ dissolved in the oxide, which could move that first error by 0.1 eV (6%) either way. Those are all in Si, SiGe, SiC or SiO₂, and no other material's, passivant's or step's energy was checked."], "members": [{"member": "H that leaves", "note": "The step is H in the N vacancy → the vacancy + H on a nearby anion, in a cell of charge +2. In r²SCAN another route's end, with the products placed otherwise, lies 0.55 eV under this one's, so the barrier from there is that much higher.", "HSE06": 0.89, "HISS": 0.96, "r²SCAN": 0.75}, {"member": "H₂", "note": "The step is the N vacancy + H₂ → 2 H on its cations, in a cell of charge +1.", "HSE06": 1.94, "HISS": 2.18, "r²SCAN": 1.95}], "agreement": {"margin": 0.05, "all methods": {"on_each_member's_sign": {"agree": 2, "disagree": 0}, "on_each_pair's_order": {"agree": 1, "disagree": 0}}, "HISS against HSE06": {"on_each_member's_sign": {"agree": 2, "disagree": 0}, "on_each_pair's_order": {"agree": 1, "disagree": 0}, "mean_difference": 0.155, "mean_absolute_difference_as_percent_of_the_mean_size": 11.0, "mean_absolute_difference_in_changes_between_members_as_percent_of_their_mean_size": 16.2}, "r²SCAN against HSE06": {"on_each_member's_sign": {"agree": 2, "disagree": 0}, "on_each_pair's_order": {"agree": 1, "disagree": 0}, "mean_difference": -0.065, "mean_absolute_difference_as_percent_of_the_mean_size": 5.3, "mean_absolute_difference_in_changes_between_members_as_percent_of_their_mean_size": 14.3}}}, {"quantity": "the reaction energy, in eV", "methods_and_checks": ["Plane-wave PAW DFT, with waves that fade out about a cutoff of 510 eV and end at 561, the one k-point (¼, ¼, ¼) and 0.01 eV of Gaussian smearing. A learned potential proposed each route, and r²SCAN and HSE06 each relaxed its ends and its elastic band, unless a member's note says otherwise. The other hybrids are single points on HSE06's path, and the other functionals on r²SCAN's. Each member has its own lowest route, so the partner atoms can differ, as well as what the series changes. A route has a start and an end. Each is this route's own local minimum, with the reactants or the products side by side, and their lowest form can lie well under it. Against 10 measured activation energies of H₂'s reaction with dangling bonds and of the H's loss, with zero-point terms, HSE06 was 0.35 eV off on average (16% of their size). That missed our marks, but beat predicting no change between like cases. The others' mean misses were: HISS 0.36 eV (17%), r²SCAN 0.39 eV (18%). At the Si and Ge of a channel, its barriers counted from H₂ in the gas were on average 0.33 eV too low (21%), and its energies to free an H atom 0.48 eV too high (18%). Some of the measured barriers count from H₂ dissolved in the oxide, which could move that first error by 0.1 eV (6%) either way. Those are all in Si, SiGe, SiC or SiO₂, and no other material's, passivant's or step's energy was checked."], "members": [{"member": "H that leaves", "note": "The step is H in the N vacancy → the vacancy + H on a nearby anion, in a cell of charge +2. In r²SCAN another route's end, with the products placed otherwise, lies 0.55 eV under this one's, so the barrier from there is that much higher.", "HSE06": 1.49, "HISS": 1.68, "r²SCAN": 1.54}, {"member": "H₂", "note": "The step is the N vacancy + H₂ → 2 H on its cations, in a cell of charge +1.", "HSE06": -1.77, "HISS": -2.0, "r²SCAN": -1.83}], "agreement": {"margin": 0.05, "all methods": {"on_each_member's_sign": {"agree": 2, "disagree": 0}, "on_each_pair's_order": {"agree": 1, "disagree": 0}}, "HISS against HSE06": {"on_each_member's_sign": {"agree": 2, "disagree": 0}, "on_each_pair's_order": {"agree": 1, "disagree": 0}, "mean_difference": -0.02, "mean_absolute_difference_as_percent_of_the_mean_size": 12.9, "mean_absolute_difference_in_changes_between_members_as_percent_of_their_mean_size": 12.9}, "r²SCAN against HSE06": {"on_each_member's_sign": {"agree": 2, "disagree": 0}, "on_each_pair's_order": {"agree": 1, "disagree": 0}, "mean_difference": -0.005, "mean_absolute_difference_as_percent_of_the_mean_size": 3.4, "mean_absolute_difference_in_changes_between_members_as_percent_of_their_mean_size": 3.4}}}]}